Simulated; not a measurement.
{"material": "amorphous Zr₅₂Y₄₈ oxide", "family": "amorphous high-κ oxides", "design": {"base": "Y", "second": "Zr", "second_percent": 52, "third": null, "third_percent": 0, "fourth": null, "fourth_percent": 0, "nitrogen": 0}, "nominal_atomic_percent": {"O": 63.77, "Y": 17.39, "Zr": 18.84}, "method": "One cell of this glass, which learned potentials quenched from the melt and DFT then relaxed. One cell's values scatter about the glass's. Springs kept the hot anions from pairing. So fast a quench leaves more disorder than a real glass has, and the composition may really crystallise or unmix. VASP then calculated the cells in r²SCAN+rVV10 at one k-point, without spin. A cell counts as relaxed if no force is over 0.15 eV/Å. A learned potential proposes how the ions follow a strain or a field, and directions in which it slides are pinned. That can leave one cell's modulus a fifth too high. The moduli are Voigt's averages, an upper bound. Neighbours are counted within 1.32 times the cation's usual distance to its three nearest anions, and their means are over the cations. The mean bond length averages each kind of bond's median. The formation energy is from the elements' crystals and molecules, whose runs had their own cutoff and k-meshes, with no correction. The electrons' responses are plain r²SCAN's. The spectrum is of independent electrons on a finer mesh, with the empty bands raised by HSE06's shift. Tauc's line is fitted where α is 30,000 to 200,000 per cm, and no gap is given where it ends well below the cells' lowest transitions. The index is at 633 nm, from ε∞ in a finite field, with that spectrum's dispersion.", "check_against_measurements": {"summary": "Against measurements on dense films and bulk glasses of oxides and oxynitrides, this method's mean error, and its root-mean-square error in a change, were: density 1% low and 5% (45 cases); Young's modulus 18% low and 21% (29 cases); index 1% high and 3% (34 cases); dielectric constant κ 3% low and 37% (76 cases); Tauc gap 13% low and 23% (31 cases, and 1 with no value). Over amorphous materials of all sorts, they were 1% high and 2% for 50 bond lengths, and 1% high and 13% for 53 coordination numbers. No formation energy or thermal conductivity was compared.", "properties": {"density": {"bar": "met", "least_change_taken_as_resolved": "12%"}, "Young's modulus": {"bar": "missed, with an error in a change of 21% (23% among films), against a bar of 11% and 64% for predicting no change", "least_change_taken_as_resolved": "26%"}, "refractive index": {"bar": "missed, with an error in a change of 4.1% among films, against a bar of 3.5% and 19% for predicting no change", "least_change_taken_as_resolved": "7%"}, "dielectric constant κ": {"bar": "missed, with an error in a change of 37% (45% among films), against a bar of 15% and 90% for predicting no change", "least_change_taken_as_resolved": "57%"}, "Tauc gap": {"bar": "missed, with an error in a change of 23%, against a bar of 9% and 39% for predicting no change", "least_change_taken_as_resolved": "26%"}, "mean bond length": {"bar": "missed, with an error in a change of 2.7% among films, against a bar of 2% and 22% for predicting no change", "least_change_taken_as_resolved": "4%"}, "mean coordination number": {"bar": "missed, with an error in a change of 13% (15% among films), against a bar of 10% and 69% for predicting no change", "least_change_taken_as_resolved": "17%"}}}, "known_limit": "In the comparison with measurements, five of nine films with much La or Zr had a calculated κ of 1.6 to 1.8 times the measured one, though two of LaLuO₃ had a third too little. So a rise in κ that comes from adding either may not be real.", "atoms_in_the_cell": {"O": 65, "Y": 18, "Zr": 19}, "density_g_per_cm3": 5.152, "youngs_modulus_gpa": 130.452, "mean_coordination": 6.351, "mean_bond_length_angstrom": 2.211, "formation_energy_ev_per_atom": -3.756, "static_dielectric_constant": 18.953, "refractive_index": 2.054, "tauc_gap_ev": 5.369, "bulk_modulus_gpa": 110.347, "shear_modulus_gpa": 50.06, "electronic_dielectric_constant": 4.09, "hse06_gap_between_levels_at_gamma_ev": 4.989, "failures": [], "structure_from_the_learned_potential": {"cubic_cell_side_angstrom": 11.238, "positions_angstrom": {"O": [[4.328, 4.751, 8.04], [9.554, 4.293, 3.414], [5.5, 10.508, 3.722], [7.409, 0.421, 7.497], [0.46, 10.314, 2.446], [1.358, 2.524, 0.541], [8.903, 10.356, 2.74], [1.606, 5.237, 1.342], [2.382, 7.467, 5.189], [8.164, 1.355, 5.219], [4.859, 9.882, 6.248], [2.09, 2.969, 9.303], [5.916, 5.977, 5.975], [6.823, 1.84, 1.993], [9.808, 7.735, 10.441], [10.359, 8.963, 7.95], [1.268, 0.068, 8.581], [4.528, 1.496, 4.102], [8.282, 6.394, 4.339], [1.155, 11.121, 11.132], [3.98, 5.562, 3.735], [5.417, 7.751, 10.735], [9.743, 1.665, 2.633], [10.152, 0.697, 7.264], [7.542, 9.584, 5.164], [5.656, 7.913, 4.019], [10.799, 7.056, 2.265], [8.093, 7.898, 1.866], [3.899, 10.89, 1.146], [0.87, 8.419, 0.287], [4.195, 0.817, 7.673], [3.406, 3.619, 5.621], [5.419, 10.472, 9.323], [2.101, 10.102, 6.125], [2.722, 8.526, 2.598], [7.97, 2.967, 8.611], [1.761, 2.207, 6.891], [0.401, 1.47, 4.771], [4.932, 4.88, 11.189], [7.791, 8.383, 7.814], [1.853, 5.546, 9.837], [6.495, 10.314, 1.362], [10.422, 5.338, 9.329], [5.745, 2.558, 7.109], [8.163, 4.024, 5.982], [3.241, 9.178, 10.516], [9.746, 10.502, 10.997], [0.413, 5.327, 4.569], [10.688, 2.781, 8.916], [4.782, 2.551, 9.759], [7.706, 5.819, 9.147], [1.755, 8.274, 8.42], [10.627, 3.597, 6.42], [5.985, 3.836, 3.981], [1.898, 3.353, 3.385], [10.73, 10.119, 5.387], [7.022, 5.528, 2.091], [10.173, 6.614, 6.817], [7.52, 3.973, 11.207], [6.87, 1.267, 10.683], [1.674, 5.042, 6.876], [4.303, 2.667, 1.611], [9.882, 4.913, 0.753], [9.998, 2.245, 0.009], [4.319, 7.661, 7.653]], "Y": [[3.466, 7.104, 9.517], [8.542, 0.679, 0.841], [8.901, 10.135, 6.802], [6.189, 8.166, 6.433], [3.626, 5.877, 6.216], [3.586, 9.202, 4.512], [3.438, 9.99, 8.018], [2.867, 3.987, 11.219], [1.757, 6.5, 3.14], [7.943, 2.829, 3.684], [0.709, 8.188, 6.526], [6.549, 4.545, 7.581], [0.244, 9.572, 9.693], [5.871, 0.525, 5.717], [6.709, 6.109, 11.195], [11.136, 3.318, 1.935], [10.009, 8.983, 1.279], [0.212, 6.311, 11.209]], "Zr": [[9.196, 7.202, 8.607], [3.975, 3.417, 3.619], [7.129, 9.273, 3.198], [9.024, 6.059, 2.412], [6.084, 1.145, 8.823], [2.083, 9.805, 1.117], [5.173, 0.665, 2.327], [5.864, 2.962, 0.219], [9.218, 3.786, 10.128], [3.659, 2.807, 7.695], [0.806, 0.408, 6.583], [8.939, 2.26, 6.949], [0.649, 1.568, 10.206], [5.159, 9.675, 11.076], [10.537, 0.052, 3.689], [0.741, 4.328, 8.424], [6.102, 5.876, 3.892], [9.742, 5.251, 5.407], [1.233, 3.461, 5.299]]}}, "structure_relaxed_by_dft": {"cubic_cell_side_angstrom": 11.212, "positions_angstrom": {"O": [[4.327, 4.819, 8.077], [9.579, 4.325, 3.45], [5.612, 10.53, 3.717], [7.378, 0.427, 7.472], [0.532, 10.347, 2.36], [1.143, 2.433, 0.491], [8.949, 10.303, 2.677], [1.468, 5.128, 1.383], [2.434, 7.496, 5.181], [7.887, 1.416, 5.149], [4.897, 9.827, 6.186], [2.21, 3.013, 9.27], [5.864, 5.944, 5.945], [6.78, 1.903, 1.991], [9.811, 7.843, 10.411], [10.345, 8.949, 7.917], [0.883, 0.14, 8.571], [4.346, 1.408, 4.037], [8.251, 6.428, 4.371], [1.499, 11.02, 10.956], [3.926, 5.542, 3.69], [5.705, 7.727, 10.59], [9.671, 1.662, 2.69], [10.037, 0.765, 7.019], [7.639, 9.449, 5.112], [5.652, 7.894, 3.941], [10.787, 7.142, 2.307], [8.078, 7.842, 1.751], [3.985, 10.772, 1.156], [0.877, 8.38, 0.29], [4.158, 0.802, 7.644], [3.371, 3.613, 5.625], [5.385, 10.422, 9.274], [2.134, 10.14, 6.099], [2.741, 8.444, 2.607], [7.898, 2.936, 8.614], [1.701, 2.246, 6.933], [0.428, 1.482, 4.741], [4.869, 4.994, 11.113], [7.771, 8.338, 7.8], [1.904, 5.522, 9.892], [6.577, 10.3, 1.336], [10.459, 5.364, 9.312], [5.726, 2.569, 7.093], [8.082, 4.053, 5.968], [3.384, 8.861, 10.615], [10.054, 10.853, 10.944], [0.427, 5.394, 4.637], [10.647, 2.751, 9.021], [4.793, 2.608, 9.685], [7.799, 5.73, 9.173], [1.793, 8.324, 8.276], [10.545, 3.586, 6.423], [5.88, 3.788, 4.017], [1.832, 3.377, 3.389], [10.74, 10.064, 5.337], [7.058, 5.4, 2.177], [10.136, 6.637, 6.806], [7.442, 3.972, 11.156], [6.725, 1.219, 10.718], [1.665, 5.018, 6.913], [4.235, 2.672, 1.583], [9.75, 5.033, 0.745], [9.723, 2.342, 0.117], [4.407, 7.616, 7.683]], "Y": [[3.808, 6.754, 9.595], [8.442, 0.714, 0.927], [8.886, 10.098, 6.771], [6.224, 8.111, 6.359], [3.577, 5.894, 6.24], [3.587, 9.24, 4.457], [3.537, 9.798, 7.947], [2.764, 3.847, 0.033], [1.772, 6.47, 3.152], [7.877, 2.924, 3.64], [0.688, 8.194, 6.421], [6.508, 4.553, 7.606], [0.409, 9.441, 9.586], [5.765, 0.617, 5.697], [6.861, 6.113, 0.068], [11.054, 3.356, 1.938], [10.055, 8.995, 1.209], [0.237, 6.297, 11.182]], "Zr": [[9.208, 7.208, 8.587], [3.884, 3.381, 3.629], [7.164, 9.233, 3.175], [9.041, 6.107, 2.475], [6.033, 1.131, 8.809], [2.178, 9.712, 1.067], [5.174, 0.666, 2.297], [5.799, 3.0, 0.194], [9.15, 3.859, 10.057], [3.622, 2.806, 7.724], [0.803, 0.439, 6.582], [8.737, 2.231, 6.872], [0.199, 1.264, 10.369], [5.248, 9.594, 11.029], [10.585, 0.053, 3.654], [0.784, 4.228, 8.469], [6.019, 5.836, 3.883], [9.707, 5.249, 5.441], [1.181, 3.478, 5.323]]}}, "run_times": ["melt and quench on the learned potential PET-MAD-S 1.6 (with VASP's single points, to correct its pressure), 6 runs (97 to 102 atoms): 6,747 to 11,635 s each on 4 vCPUs (AMD EPYC).", "r²SCAN+rVV10 relaxation in VASP, 5 runs (102 atoms): 287 to 593 s each on 16 vCPUs (AMD EPYC, Intel Xeon).", "r²SCAN response to a field in VASP, 3 runs (102 atoms): 1,198 to 3,186 s each on 16 vCPUs (AMD EPYC, Intel Xeon).", "r²SCAN+rVV10 force constants in VASP, 3 runs (102 atoms): 545 to 573 s each on 16 vCPUs (AMD EPYC, Intel Xeon).", "r²SCAN+rVV10 elastic constants in VASP, 5 runs (102 atoms): 732 to 1,770 s each on 16 vCPUs (AMD EPYC, Intel Xeon).", "HSE06 levels in VASP, 3 runs (102 atoms): 425 to 452 s each on 16 vCPUs (AMD EPYC).", "r²SCAN optical spectrum in VASP, 3 runs (102 atoms): 1,062 to 1,167 s each on 16 vCPUs (AMD EPYC)."]}